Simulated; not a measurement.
{"formula": "MgZnO2", "space_group": "P3m1", "property": "point defect", "of": {"defect": "Zn vacancy"}, "method": {"name": "HSE06 supercell at one k-point, with the atoms held where r²SCAN left them after a search in PBEsol, and corrected for its size", "program": "VASP 6.6.1, with our DFT code for the band gap and the permittivities, and pydefect 0.10.1 for the correction", "known_error": "This sort of defect wasn't checked systematically, but donors' levels deeper than 0.1 eV were 0.3 eV from measured ones on average, and anion vacancies' 0.5 eV; it binds localised holes less deeply than our study in r²SCAN, by up to 2 eV in the widest gaps."}, "notes": ["Charges from +2 to −2 were calculated, in a supercell of 72 atoms whose images lie 9.8 Å apart. There, at one mean-value k-point, away from Γ, VASP relaxed 27 defect structures with PBEsol, and then, with r²SCAN, the best at each charge that the defect held. A relaxation stops, often at its first step in the second functional, once it is predicted to gain under 4 meV more in the first or 8 meV in the second, and that gain is counted. One that runs out of steps may have up to 50 meV left. The size correction (after Kumagai and Oba) uses a static permittivity of 7.0 to 7.5 by axis.", "VASP then ran HSE06 on six of the defect's structures and on the perfect cell, with the atoms held. Those are the states that were stable in r²SCAN or might become so, and the hybrid hasn't tested any other charge. The valence-band top is the perfect cell's highest level, moved by r²SCAN's step from its k-point to the true top, and the gap of 3.5 eV is HSE06's by our DFT code.", "At a charge of 0 or above, the vacancy's holes can bond the anions around it in many ways. So further starting structures brought those anions together, or moved one towards the empty site. The most promising new structures, if any, were also relaxed in r²SCAN, and count where it finds them clearly lower. A still lower one isn't ruled out.", "Each charge's spin was chosen at a k-point that splits degenerate levels, and in PBEsol unless another came close there, so a higher one may be the true one. Only the nearest neighbours are listed, so longer bonds may be left out.", "The remaining notes are on the crystal's structure and ground state.", "The gap of an oxide of Zn, Cd, In or tetravalent Sn in r²SCAN is often half the real one."], "caution": "Some of these results are doubtful; see the notes after them.", "structure": {"cell": {"a": 3.261, "c": 5.128}, "sites": [["Mg", "1a", 0, 0, 0], ["Zn", "1b", "1/3", "2/3", 0.4939], ["O", "1a", 0, 0, 0.6131], ["O", "1b", "1/3", "2/3", 0.1078]], "relaxed_in": "r²SCAN", "starting_structure": "a calculated one from the Materials Project"}, "values": {"host_band_gap_eV": 3.54, "stable_charges": [2, 0, -1, -2], "transition_levels": [{"charges": "+2/0", "above_valence_band_eV": 0.56, "below_conduction_band_eV": 2.98}, {"charges": "0/-1", "above_valence_band_eV": 0.96, "below_conduction_band_eV": 2.57}, {"charges": "-1/-2", "above_valence_band_eV": 1.75, "below_conduction_band_eV": 1.78}]}, "ground_state": {"method": "r²SCAN", "program": "our DFT code", "energy_above_hull_meV_per_atom": 53, "magnetic_order": "none"}, "notes_on_the_results": {"notes": ["A hybrid can put a charge's structures and spins in another order than r²SCAN does, and tends to favour bonds between anions. So any other one that r²SCAN had relaxed was to be repeated too, if by r²SCAN's differences of energy it would come within 0.2 eV of being stable in HSE06, or within 0.8 eV where it has more such bonds than r²SCAN's choice. That added two runs, at a charge of +2 and 0. For the charge of +2, a state with one more such bond and no unpaired electron lies 0.29 eV below the first one that HSE06 ran, and takes its place. r²SCAN had put it 0.33 eV above its own choice.", "As the Fermi level rises through the gap, the defect's charge goes from +2 to 0, then −1, then −2. (+2/0) lies 0.56 eV above the valence-band top and 2.98 eV below the conduction-band bottom. It takes more than one electron at once (negative U), and there the charge +1 lies 0.26 eV higher. (0/−1) lies 0.96 eV above the valence-band top and 2.57 eV below the conduction-band bottom. (−1/−2) lies 1.75 eV above the valence-band top and 1.78 eV below the conduction-band bottom.", "Counting from the valence-band top, the study from r²SCAN's energies, in the same gap, has (+2/−1) unsettled at 0.55 eV; (−1/−2) at 2.22 eV. That study's energy at a charge of −1 isn't plain r²SCAN's, whose self-interaction tends to spread a carrier. The trapped hole's energy is taken from its orbital, as calculated in the same structure without that carrier.", "At a charge of −2, its 4 nearest O (at first 1.98 Å away) move by 0.2 to 0.4 Å outwards. At a charge of −1, with one unpaired electron and 64% of the atoms' spin on one O, its 4 nearest O (at first 1.98 Å away) move by 0.2 to 0.4 Å outwards. At a charge of 0, with two unpaired electrons and 68% of the atoms' spin on three O, its 4 nearest O (at first 1.98 Å away) move about 0.25 Å outwards. At a charge of +2, one O atom nearby moves 2.0 Å, into the empty site, and then has 2 O at 1.48 to 1.51 Å.", "At a charge of +2, HSE06 leaves a force of 1.1 eV/Å, net of any in the perfect cell, on an atom, so that state might gain up to some tenths of an eV by relaxing. With self-interaction taken out, the study in r²SCAN traps a hole 2.22 eV from the valence-band top, at a charge of −1. Methods can differ by half an eV or more on such a carrier, even on one structure.", "HSE06 often makes so wide a gap too narrow, by a few tenths of an eV or, in the widest, by over 2 eV, so levels may lie further from one edge or both than is given, and one just inside the true gap may be missed.", "Another form of this crystal is 3 meV per atom lower, so this one may be unstable to a distortion that this supercell can't hold."]}, "run_times": {"this_property": ["Our DFT code, r²SCAN single point (4 atoms, 240 k-points): 5 s on 4 vCPUs (AMD EPYC).", "Our DFT code, HSE06 single point (4 atoms, 240 k-points): 8 s on 16 vCPUs (AMD EPYC).", "Our DFT code, r²SCAN single point with band energies (4 atoms, 450 k-points, bands at 4 k-points): 6 s on 4 vCPUs (AMD EPYC).", "Our DFT code, r²SCAN DFPT Γ-point phonons, permittivity and Born charges with their ground state (4 atoms, 384 k-points, further k-points of its own for the field's response): 30 s on 4 vCPUs (Intel Xeon Platinum 8488C).", "pydefect, finite-size charge corrections, 35 runs: 2 to 4 s each on 4 vCPUs, summing to 86 s.", "Its runs, timed or not, include those on the perfect crystal, and the semilocal search for the defect's structures."]}}